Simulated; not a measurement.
{"what": "Modifying a surface, as before an etch: O replaced by 2 F, on α-cristobalite SiO₂(101) with 4.9 F per nm²", "coverage": "6 exchanges in the cell, which is 3.7 per nm², or 3/2 for each (1×1) cell of the unreconstructed face", "series": "The coverage changes, through 1, 2, 3, 4 and 6 in the cell.", "method": "Plane-wave PAW DFT in our DFT code, with a smooth cutoff centred on 570 eV, a Γ-centred 2×2 mesh, a dipole correction, and Gaussian smearing of 0.02 eV, extrapolated to zero. Slabs and gases were relaxed in r²SCAN+rVV10. RPBE, rev-vdW-DF2 and HSE06 are single points on the r²SCAN+rVV10 structures and lattice, and of those only rev-vdW-DF2 has dispersion. The cell keeps the untreated lattice, so a modified layer can be strained. Energies have no zero-point, thermal or spin–orbit terms, and none is a barrier. Each slab's energy had a search for lower electronic states, spin-polarised ones included (a lighter one in HSE06). Each gas is the lowest of a few shapes, in each functional's own lowest spin, which needn't be the measured ground state.", "starting_surface": "F₈H₈O₅₆Si₃₂, over 163.2 Å². The slab was cut from the bulk crystal, with two sheets of tetrahedra. Its lowest layers are held at the bulk's places, and their cut bonds are capped with H. Its top was annealed with the learned potential PET-MAD-S 1.6, and r²SCAN+rVV10 then chose among several forms.", "search": "Basin hopping with short anneals, on the learned potentials PET-MAD-XS and PET-MAD-S (1.6), which have no spin, tried 12,755 structures, with the added atoms on the surface, in its bonds and beneath it. From the lowest, 400 more were tried on another learned potential. The surface's own atoms could move, but none was added or lost beyond the exchange, which fixes only the net composition. A structure didn't count if a molecule had come off, if two like added atoms had bonded, if one lay among the held atoms, or if it stood over 6 Å above the starting top. DFT calculated 20 of them and relaxed 19, with PET-MAD-S choosing the optimiser's steps. The lowest in this cell needn't be the real surface's form, nor one that it can reach.", "known_errors": "This surface's values haven't been checked against measurements. On elemental metals, r²SCAN+rVV10 overbound 14 measured adatoms by a mean 12% of their bonds (0.41 eV), and RPBE erred by 5%. Against nine measured enthalpies of reactions among main-group gases, the bare electronic energies were off by a mean 2% (0.16 eV) in r²SCAN+rVV10, 8% in RPBE, 5% in rev-vdW-DF2 and 2% in HSE06. Against four of tungsten's fluorides, which also lack spin–orbit coupling, r²SCAN+rVV10 overbound by a mean 7% (0.9 eV). Removal energies haven't been checked against measurements, and aren't etch rates. They can jump by several eV between coverages, with how well the hole heals. Of about 1,600 whose remaining atoms another calculation also reached, a fifth were over 10% lower with the rest in its lowest known form. RPBE's removal energies can be far below the others'. In one test each on Si, TiN and HfO₂, relaxing the slabs in RPBE at its own volume raised them by 1, 5 and 19% (up to 0.65 eV), which closed under a fifth of that difference. A second search, twice as hard and from another seed, ended over 0.05 eV a cell above or below the first in 3 of 78 plain overlayers, and in 33 of 76 rebuilt layers. Those 33 differed by a median 3% of the mean reaction energy (0.04 eV), and four by over 10%. On the same structures and one k-point, VASP differed from our DFT code by a mean 0.7% in both 173 reaction energies (0.01 eV) and 100 removal energies (0.03 eV). Lower structures can still have been missed. A rebuilt layer's shift of levels depends on the structure that its search ended in, which all the methods share. In 76 such layers a second search moved it by a mean 22% (0.24 eV) in r²SCAN+rVV10, and by up to 2 eV, with a change of sign. It moved 78 plain overlayers' shifts by a mean 4%, and seven of those by 0.05 to 0.5 eV.", "lowest_structure_in_r²SCAN+rVV10": "Back bonds broken in the cell, besides those of the atoms that were exchanged: 0. Added atoms that lie beneath a neighbour: 0. Added atoms that lie within the surface, under atoms that they aren't bonded to: 4. Atoms other than H, N, O, S and halogens that lie over 1.2 Å from the starting places that they best match: 4 Si (up to 2.1 Å).", "reaction_energies_eV (negative is downhill)": [{"reaction": "O(surface) + 2 HF(g) → 2 F(surface) + H₂O(g)", "mean_from_the_starting_surface": {"r²SCAN+rVV10": -0.85, "RPBE": -0.63, "rev-vdW-DF2": -0.72, "HSE06": -0.67}, "methods_on_its_sign": "they agree", "mean_from_4_to_6_in_the_cell": {"r²SCAN+rVV10": -0.74, "RPBE": -0.48, "rev-vdW-DF2": -0.6, "HSE06": -0.53}}, {"reaction": "O(surface) + F₂(g) → 2 F(surface) + 1/2 O₂(g)", "mean_from_the_starting_surface": {"r²SCAN+rVV10": -3.99, "RPBE": -3.67, "rev-vdW-DF2": -3.72, "HSE06": -3.87}, "methods_on_its_sign": "they agree"}], "taking_off_an_atom": {"about": "The energy to take one atom of the surface into the gas, alone or with ligands from within 5 Å. PET-MAD-S ranked up to 12 unlike atoms that have enough within that reach, mostly with only their own and the nearest others, and DFT relaxed what the easiest of those left behind. That had no further search, so each value is an upper bound on its reaction's energy in this cell. A lone atom was taken from a modified site. Bonds and moves are net changes, since a like atom can drop into the hole. Only these products were tried.", "from_this_surface": [{"leaves_as": "SiF₄(g)", "its_unpaired_electrons_in_r²SCAN+rVV10": 0, "energy_eV": {"r²SCAN+rVV10": 2.03, "RPBE": 0.99, "rev-vdW-DF2": 1.71, "HSE06": 1.45}, "methods_on_the_sign": "they agree", "bonds_cut": {"Si–O": 1, "Si–F": 1}, "net_bonds_gained_by_the_rest": {"Si–O": 1}, "its_ligands": "It had 3 of its 4 ligands, and took 1 from other atoms.", "atoms_tried": 12, "largest_move_of_the_rest_Å": 1.89}]}, "the_modified_layer": {"about": "All in r²SCAN+rVV10, as means over each group. For the surface's own atoms, two numbers are the values before and after the modification. Bonds are judged by distance. A back bond joins two of the starting surface's atoms, other than H and terminal groups, and counts as broken once it's 25% longer or another atom has gone into it. ICOHP (more negative for a stronger covalent bond, and not a bond energy) and the bond order ICOBI come from our DFT code's own, still provisional projection, and compare only between bonds of the same elements. Bader's charges are left out where their basins are in doubt. Löwdin's depend on the projection, and show only trends.", "added_atoms": [{"atoms": "12 F, bonded to 1 Si", "height_over_those_Å": 0.58, "Bader_charge_e": -0.86, "Löwdin_charge_e": -0.47, "F–Si": {"length_Å": 1.571, "ICOHP_eV": -9.16, "ICOBI": 0.68}}], "lowest_and_highest_added_atom_over_the_starting_top_Å": [-2.96, 0.77], "mean_distance_to_the_nearest_like_added_atom_Å": {"F": 3.15}, "the_surface's_atoms": [{"atoms": "8 Si, bonded to 1 F of the added atoms", "rise_Å": 0.14, "Bader_charge_e": [3.37, 3.38], "change_of_Löwdin_charge_e": 0.06, "back_bonds_an_atom": {"before": 3.8, "kept": 2.8, "lost_in_the_exchange": 1.0}, "kept_back_bonds": {"to": "O", "length_Å": [1.613, 1.605], "ICOHP_eV": [-9.07, -9.22], "ICOBI": [0.756, 0.769]}}, {"atoms": "2 Si, bonded to 2 F of the added atoms", "rise_Å": 1.19, "Bader_charge_e": [3.37, 3.39], "change_of_Löwdin_charge_e": 0.13, "back_bonds_an_atom": {"before": 3.0, "kept": 1.0, "lost_in_the_exchange": 2.0}, "kept_back_bonds": {"to": "O", "length_Å": [1.611, 1.603], "ICOHP_eV": [-9.1, -9.2], "ICOBI": [0.759, 0.764]}}], "broken_back_bonds_in_the_cell": 0}, "levels_eV": {"about": "The edges are the highest filled and lowest empty levels on the mesh, from the vacuum over the top face. The whole slab's are often states of its untreated back, so the upper half's take only levels with a third or more of their weight above about the starting slab's middle, and can jump by 1 eV or more as a level crosses that share. They are a thin slab's, which may be surface states, and aren't the bulk's ionisation energy or electron affinity.", "edges": {"r²SCAN+rVV10": {"before": {"whole_slab": [-9.39, -2.32], "upper_half": [-9.39, -2.32]}, "after": {"whole_slab": [-9.53, -2.38], "upper_half": [-9.64, -2.38]}}, "HSE06": {"before": {"whole_slab": [-10.29, -2.06], "upper_half": [-10.31, -2.06]}, "after": {"whole_slab": [-10.42, -2.11], "upper_half": [-10.73, -2.11]}}}, "rise_of_the_vacuum_level_over_the_held_atoms'_potential": {"r²SCAN+rVV10": 0.13, "RPBE": 0.12, "rev-vdW-DF2": 0.12, "HSE06": 0.13}}, "other_structures": {"others_that_r²SCAN+rVV10_relaxed_to_within_0.01_to_0.2_eV_a_cell": 9, "some_with_other_sites_or_bonds (which needn't be the next lowest)": [{"r²SCAN+rVV10_energy_above_this_one_eV_a_cell": 0.13, "added_atoms": "12 F bonded to 1 Si. Broken bonds of the surface's own: 1. New ones: 1."}]}, "structure": {"about": "Relaxed in r²SCAN+rVV10, in Cartesian Å, and without its 28 deepest atoms.", "cell": [[12.857, 0.0, 0.0], [-2.052, 12.692, 0.0], [0.0, 0.0, 28.0]], "added": ["F 1.00 3.93 11.00", "F 10.18 7.26 10.95", "F 6.70 1.67 10.58", "F 8.49 11.44 10.52", "F -0.43 8.22 10.31", "F 3.14 5.06 10.28", "F 4.86 3.66 8.77", "F 1.25 6.75 8.76", "F 3.42 1.49 7.43", "F 5.07 11.00 7.39", "F -0.39 4.77 7.28", "F 8.75 7.93 7.27"], "others": ["F 2.95 2.49 10.30", "F -0.85 5.68 10.20", "F 8.23 8.93 10.16", "F 4.73 11.85 10.15", "Si 2.20 3.84 10.01", "Si 11.39 7.10 9.97", "F 4.97 7.80 9.91", "F 1.29 11.06 9.90", "F 8.84 4.73 9.81", "F 12.56 1.63 9.78", "Si 6.87 0.57 9.48", "Si 8.55 10.29 9.45", "O 10.04 10.22 8.85", "O 8.33 0.73 8.83", "O 1.72 3.88 8.48", "O 10.93 7.26 8.44", "Si 1.23 10.54 8.42", "O 5.69 0.75 8.42", "Si 5.08 7.38 8.41", "O 7.42 10.57 8.35", "Si 8.77 4.23 8.32", "Si 12.39 1.08 8.32", "O 2.08 9.18 8.30", "O 5.91 6.01 8.27", "O 9.68 2.92 8.14", "O -1.59 12.47 8.14", "O 10.86 0.63 8.06", "O -0.30 10.22 8.01", "O 7.27 3.82 7.92", "Si 9.43 1.35 7.84", "Si -1.75 10.89 7.83", "Si 5.80 4.47 7.81", "O 3.61 7.13 7.79", "Si 2.10 7.66 7.79", "O 5.83 8.54 7.59", "O 1.88 11.66 7.45", "O 9.30 5.42 7.38", "Si 6.33 10.04 7.31", "Si 4.59 0.43 7.30", "O 0.00 2.23 7.29", "Si 9.94 6.89 7.25", "Si 0.73 3.66 7.24", "O 5.19 4.31 6.33", "O 1.44 7.48 6.33", "O 8.91 1.12 6.33", "O 10.57 10.64 6.33", "O 5.25 0.61 5.85", "O 1.53 3.80 5.85", "O 6.94 10.16 5.83", "O 10.68 7.01 5.83", "O 2.96 9.02 4.87", "O 6.68 5.85 4.87", "O -0.77 12.19 4.86", "O 10.40 2.68 4.86", "Si 10.78 11.24 4.85", "Si 9.10 1.72 4.85", "Si 5.38 4.89 4.84", "Si 1.65 8.07 4.84", "O 9.48 12.10 4.41", "O 7.81 2.58 4.41", "O 0.35 8.92 4.41", "O 4.08 5.75 4.41", "Si 6.91 9.54 4.34", "Si 5.23 0.02 4.34", "Si 10.63 6.36 4.34", "Si 1.50 3.19 4.34", "O 4.06 11.36 4.29", "O 2.38 1.84 4.29", "O 7.79 8.19 4.29", "O 11.51 5.01 4.29"]}, "run_times": ["r²SCAN+rVV10 relaxation of the starting surface in our DFT code, with other functionals' single points (104 atoms): 578 s on 16 vCPUs (AMD EPYC).", "r²SCAN+rVV10 relaxations of a gas in our DFT code, with other functionals' single points, 5 runs (2 to 5 atoms): 69 to 1,851 s each on 8 vCPUs (AMD EPYC).", "relaxations with the treatment undone, on the learned potential PET-MAD-S (1.6): 127 s on 16 vCPUs (AMD EPYC).", "HSE06 single points in our DFT code, from r²SCAN+rVV10's states (104 atoms): 36 s on one H200.", "basin hopping on the learned potentials PET-MAD-XS and PET-MAD-S (1.6), 2 runs (110 atoms): 1,480 to 2,363 s each on 16 vCPUs (Intel Xeon).", "random changes to structures, with no calculation, 2 runs: 6 s each on 4 vCPUs (AMD EPYC, Intel Xeon).", "relaxations with a learned potential, and not DFT, 2 runs (110 atoms): 29 to 40 s each on one shared H100.", "r²SCAN+rVV10 relaxations of a coverage's candidates in our DFT code, with other functionals' single points (110 atoms): 5,064 s on 16 vCPUs (Intel Xeon).", "r²SCAN+rVV10 relaxations of the surfaces that products leave behind, in our DFT code, with other functionals' single points (105 atoms): 914 s on 16 vCPUs (Intel Xeon).", "HSE06 single points in our DFT code, from r²SCAN+rVV10's states (110 atoms): 2,211 s on 32 vCPUs (AMD EPYC 9755)."]}